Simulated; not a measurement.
{"formula": "Li2MgSiO4", "space_group": "P2_1/c", "property": "elastic stiffness", "method": {"name": "r²SCAN, from the stresses under strains of about 1% with the atoms relaxed, at 0 K", "program": "dft", "known_error": "In our tests of r²SCAN on semiconductors and insulators without moments, the bulk modulus was typically 6% from the measured one (167 crystals), and the shear modulus 4%, mostly too high (57)."}, "notes": ["The constants are the independent ones, in Voigt's notation, with x along a and y in the plane of a and b.", "The first three moduli are a polycrystal's, as Hill's means of Reuss's and Voigt's bounds, and they give the sound speeds and the Debye temperature. The hydrostatic bulk modulus is a single crystal's, in the limit of zero pressure. The minimum conductivity is Cahill's estimate of what vibrations alone would carry in the same solid fully disordered, at high temperature, and isn't the crystal's.", "An elastically stable crystal can still have unstable vibrations.", "The remaining notes are on the crystal's structure and ground state.", "The gap in r²SCAN is typically 20 to 30% too narrow, by our tests."], "structure": {"cell": {"a": 4.982, "b": 10.675, "c": 7.974, "beta": 128.15}, "sites": [["Li", "4e", 0.0343, 0.0742, 0.2373], ["Li", "4e", 0.1884, 0.1621, 0.9969], ["Mg", "4e", 0.3089, 0.6652, 0.0005], ["Si", "4e", 0.4357, 0.0866, 0.749], ["O", "4e", 0.1054, 0.0902, 0.7473], ["O", "4e", 0.2455, 0.6605, 0.5391], ["O", "4e", 0.329, 0.1593, 0.5336], ["O", "4e", 0.4566, 0.0579, 0.2489]], "relaxed_in": "r²SCAN", "starting_structure": "a measured one from the Crystallography Open Database"}, "values": {"bulk_modulus_GPa": 92.4, "shear_modulus_GPa": 49.8, "young_modulus_GPa": 127, "poisson_ratio": 0.27, "elastically_stable": true, "elastic_constants_GPa": {"C11": 130, "C12": 57.9, "C13": 59.0, "C22": 176, "C23": 80.1, "C33": 145, "C44": 51.2, "C55": 63.6, "C66": 54.3, "C15": 3.8, "C25": 3.6, "C35": 6.4, "C46": 0.5}, "density_g_per_cm3": 2.59, "hydrostatic_bulk_modulus_GPa": 90.9, "bulk_modulus_bounds_GPa": [90.9, 93.9], "shear_modulus_bounds_GPa": [48.9, 50.8], "universal_anisotropy_index": 0.23, "bulk_over_shear_modulus": 1.85, "young_moduli_along_x_y_z_GPa": [101, 126, 98.3], "linear_compressibilities_along_x_y_z_per_TPa": [5.01, 2.43, 3.56], "longitudinal_sound_speed_km_per_s": 7.82, "transverse_sound_speed_km_per_s": 4.38, "mean_sound_speed_km_per_s": 4.88, "debye_temperature_K": 665, "minimum_lattice_thermal_conductivity_W_per_m_K": 1.9}, "ground_state": {"method": "r²SCAN", "program": "dft", "energy_above_hull_meV_per_atom": 0, "magnetic_order": "none"}, "run_times": {"this_property": ["r²SCAN relaxation in a fixed cell for the elastic constants, 9 runs (32 atoms, 60 k-points): from 15 s (4 steps) to 27 s (5 steps) on 16 vCPUs (AMD EPYC), summing to 3.1 min."]}}